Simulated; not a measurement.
{"material": "GaSe-type Ga₂SSe (Se–Ga–Ga–S from the bottom) on ZrS₂, parallel", "series": ["One layer on ZrS₂, parallel, on a common lattice: the upper layer changes", "GaSe-type Ga₂SSe (Se–Ga–Ga–S from the bottom) on one layer, parallel, on a common lattice: the lower layer changes"], "method": "Plane-wave PAW DFT in VASP, with static nuclei and a dipole correction, for a free-standing stack. It's relaxed in r²SCAN+rVV10 at 480 eV and 12×12 k-points, and again in each of rev-vdW-DF2, optB86b-vdW and LDA, on that method's own lattice. The layers are strained to one lattice, at which their tensions cancel, so there is no moiré. HSE06-D3(BJ) gives single points on the r²SCAN+rVV10 structures, at 350 eV and 9×9 k-points. Levels are generalised Kohn–Sham ones, on the mesh and the lines of symmetry, or for HSE06 on its mesh and at the main method's edges and valleys. Spin–orbit coupling is left out unless it's named, and starts with spin were tried in r²SCAN+rVV10. Each layer's type of structure is assumed, and it may never have been made in that form. The whole upper layer is shifted along the cell's long diagonal, and at each shift only its mean place in the plane is held. Each stacking keeps its symmetry, which in the hollows is threefold. Barriers and stresses are read from a Fourier series through those energies and slopes. Real bilayers switch by moving their walls, so the barrier gives no coercive field. The FFT grids are set by hand, so that compared runs share them, and VASP warns wherever one is under its accurate size.", "definitions": "In the eclipsed stacking the facing anions lie over each other, and the hollow ones are a third and two thirds of the cell's long diagonal from it. A stacking's letters are its planes' sites from the bottom, with capitals for the anions and a space between layers. Two layers are parallel if the sites run the same way from the first plane of each to its second. The binding energy is against the layers alone on the same lattice, per area of one interface, and a spacing is between the facing planes of atoms. The potential's step is the electrostatic potential in the vacuum above less that below, and so is positive where the dipole points up. An electron's vacuum level is that much higher below than above. The polarisation is the dipole per area, which is ε₀ times the step. The moved electrons are those that cross the middle of a gap as the layers are put together.", "known_errors": ["Against measurements, r²SCAN+rVV10's mean absolute error, as a share of their mean, is 16% for the steps of BN's and four dichalcogenides' parallel stacks of 2 to 6 layers (chiefly Wang et al., arXiv:2108.07659, and Cao et al., arXiv:2407.20303; 14 values, mostly too low; 18% in changes between like cases, with 13 of 16 the right way; mark met); 2.8% for a BN bilayer's steps up to 1.7 GPa (arXiv:2609.30491; 5 values, mostly too high; 13% in changes between like cases, with 10 of 10 the right way; mark met); 6% for the splittings at K between the layers of WSe₂ (2 values; 36% in changes between like cases, with 1 of 1 the right way; mark met); 7% for bilayers' shear modes (10 values, mostly too low; 29% in changes between like cases, with 4 of 4 the right way; mark met); 6% for their breathing modes (7 values, mostly too low; 48% in changes between like cases, with 5 of 5 the right way; mark met); 51% for a shear wall's width in WS₂ (Weston et al., arXiv:1911.12664, who don't define it; 1 value, too high; mark missed); 0.3% for hexagonal layers' lattice constants, against their bulk crystals' (11 values, mostly too high; 2.2% in changes between like cases, with 53 of 53 the right way; mark met); 1.6% for the distances between layers' middles, against their bulk crystals' (13 values, mostly too high; 3.4% in changes between like cases, with 67 of 67 the right way; mark met). The marks are our own, and were set beforehand.", "Barriers and binding energies weren't checked against measurements. In an early sample of these bilayers, the bridge's energy differs from the RPA's by 6% (40 cases, and 30% at worst) in r²SCAN+rVV10, and by 77% (40 cases, mostly above, and 124% at worst) in HSE06-D3(BJ). Neither the RPA nor HSE06-D3(BJ) has its own spacings, on which that energy depends steeply.", "The LDA has no long-range dispersion. Its binding energies in an early sample of bilayers differ from r²SCAN+rVV10's by 34% (144 cases, mostly below, and 50% at worst).", "In an early sample, Quantum ESPRESSO differs from VASP by 7% (47 cases, mostly below, and at worst −9.9 against +1.9 mV) in the step, and 11% (56 cases, mostly below, and 18% at worst) in the bridge's energy. Each such percentage is the sum of the differences' sizes over the sum of the values'. A later case can differ by more than the sample's worst.", "A Janus layer's own step differs between the codes through Quantum ESPRESSO's potentials, which were made for PBE. In one MoSSe layer its step is 11% under VASP's with PseudoDojo's and 5% over with SG15's, while harder potentials move VASP's by under 2%.", "Band edges and gaps weren't checked against measurements. These methods' gaps, HSE06's included, are usually under a free layer's quasiparticle gap."], "layers_from_the_bottom": [{"layer": "ZrS₂", "structure": "octahedral (T)", "r²SCAN+rVV10": {"own_lattice_constant_A": 3.677, "strain_percent": -0.18, "size_of_its_own_step_V": 0.0}}, {"layer": "GaSe-type Ga₂SSe (Se–Ga–Ga–S from the bottom)", "structure": "of GaSe's type", "r²SCAN+rVV10": {"own_lattice_constant_A": 3.664, "strain_percent": 0.16, "size_of_its_own_step_V": 0.215}}], "symmetry": "The two hollow stackings aren't related by symmetry, so they can differ in energy, and their dipoles needn't be opposite.", "lattice_constant_A": {"r²SCAN+rVV10": 3.67, "rev-vdW-DF2": 3.676, "optB86b-vdW": 3.669, "LDA": 3.614}, "binding_energy_in_the_lower_hollow_meV_per_A2": {"r²SCAN+rVV10": 16.45, "LDA": 11.75}, "stackings": {"first hollow": {"sites": "AbC AbbA", "spacing_A": {"r²SCAN+rVV10": 3.125, "rev-vdW-DF2": 3.035, "optB86b-vdW": 3.039, "LDA": 2.879}, "potential's_step_mV": {"r²SCAN+rVV10": -135.0, "rev-vdW-DF2": -148.4, "optB86b-vdW": -146.2, "LDA": -63.1, "HSE06-D3(BJ)": -177.4}, "upward_force_left_on_the_upper_layer_eV_per_A_per_cell": {"HSE06-D3(BJ)": -0.098}, "electrons_moved_up_1e12_per_cm2": {"r²SCAN+rVV10": [-2.23]}, "shear_mode_of_rigid_layers_per_cm": {"r²SCAN+rVV10": 17.4, "rev-vdW-DF2": 18.1, "optB86b-vdW": 18.1, "LDA": 20.0}, "breathing_mode_of_rigid_layers_per_cm": {"r²SCAN+rVV10": 33.2, "rev-vdW-DF2": 34.2, "optB86b-vdW": 34.1, "LDA": 36.8}, "gap_eV": {"r²SCAN+rVV10": 0.816, "rev-vdW-DF2": 0.601, "rev-vdW-DF2 with spin–orbit coupling": 0.582, "optB86b-vdW": 0.607, "LDA": 0.491, "HSE06": 1.251}, "valence_and_conduction_edges_against_the_vacuum_above_eV": {"r²SCAN+rVV10": [-6.262, -5.446], "rev-vdW-DF2": [-6.239, -5.637], "rev-vdW-DF2 with spin–orbit coupling": [-6.22, -5.638], "optB86b-vdW": [-6.21, -5.602], "LDA": [-6.139, -5.648], "HSE06": [-6.547, -5.296]}, "their_places": {"r²SCAN+rVV10": ["0.21 of the way from Γ to K, with 10% and 90% on the layers from the bottom", "M, with 99% and 1% on the layers from the bottom"], "rev-vdW-DF2 with spin–orbit coupling": ["0.21 of the way from Γ to K, with 12% and 88% on the layers from the bottom", "M, with 99% and 1% on the layers from the bottom"], "HSE06": ["0.21 of the way from Γ to K, with 9% and 91% on the layers from the bottom", "M, with 99% and 1% on the layers from the bottom"]}}, "second hollow": {"sites": "AbC BccB", "energy_over_the_first_hollow_meV_per_cell": {"r²SCAN+rVV10": 11.44, "optB86b-vdW": 16.1, "LDA": 22.93, "HSE06-D3(BJ)": 20.3}, "spacing_A": {"r²SCAN+rVV10": 3.221, "rev-vdW-DF2": 3.146, "optB86b-vdW": 3.149, "LDA": 3.026}, "potential's_step_mV": {"r²SCAN+rVV10": -162.7, "rev-vdW-DF2": -180.0, "optB86b-vdW": -181.8, "LDA": -114.0, "HSE06-D3(BJ)": -192.8}, "upward_force_left_on_the_upper_layer_eV_per_A_per_cell": {"HSE06-D3(BJ)": -0.096}, "electrons_moved_up_1e12_per_cm2": {"r²SCAN+rVV10": [-1.64]}, "shear_mode_of_rigid_layers_per_cm": {"r²SCAN+rVV10": 13.4, "rev-vdW-DF2": 13.0, "optB86b-vdW": 13.1, "LDA": 12.5}, "breathing_mode_of_rigid_layers_per_cm": {"r²SCAN+rVV10": 32.5, "rev-vdW-DF2": 33.2, "optB86b-vdW": 33.2, "LDA": 34.1}, "gap_eV": {"r²SCAN+rVV10": 0.819, "rev-vdW-DF2": 0.61, "rev-vdW-DF2 with spin–orbit coupling": 0.589, "optB86b-vdW": 0.612, "LDA": 0.512, "HSE06": 1.267}, "valence_and_conduction_edges_against_the_vacuum_above_eV": {"r²SCAN+rVV10": [-6.285, -5.466], "rev-vdW-DF2": [-6.267, -5.656], "rev-vdW-DF2 with spin–orbit coupling": [-6.246, -5.657], "optB86b-vdW": [-6.238, -5.626], "LDA": [-6.189, -5.677], "HSE06": [-6.57, -5.303]}, "their_places": {"r²SCAN+rVV10": ["0.21 of the way from Γ to K, with 8% and 92% on the layers from the bottom", "M, with 99% and 1% on the layers from the bottom"], "rev-vdW-DF2 with spin–orbit coupling": ["0.21 of the way from Γ to K, with 10% and 90% on the layers from the bottom", "M, with 99% and 1% on the layers from the bottom"], "HSE06": ["0.21 of the way from Γ to K, with 8% and 92% on the layers from the bottom", "M, with 99% and 1% on the layers from the bottom"]}}, "bridge": {"sites": "midway between the hollows", "energy_over_the_first_hollow_meV_per_cell": {"r²SCAN+rVV10": 18.48, "LDA": 25.08, "HSE06-D3(BJ)": 30.07}, "spacing_A": {"r²SCAN+rVV10": 3.268, "LDA": 3.052}, "potential's_step_mV": {"r²SCAN+rVV10": -134.1, "LDA": -60.4, "HSE06-D3(BJ)": -171.6}, "upward_force_left_on_the_upper_layer_eV_per_A_per_cell": {"HSE06-D3(BJ)": -0.094}}, "eclipsed": {"sites": "AbC CaaC", "energy_over_the_first_hollow_meV_per_cell": {"r²SCAN+rVV10": 69.59, "optB86b-vdW": 72.77, "LDA": 67.74, "HSE06-D3(BJ)": 110.91}, "spacing_A": {"r²SCAN+rVV10": 3.725, "rev-vdW-DF2": 3.613, "optB86b-vdW": 3.61, "LDA": 3.521}, "potential's_step_mV": {"r²SCAN+rVV10": -84.8, "rev-vdW-DF2": -75.2, "optB86b-vdW": -76.6, "LDA": 25.7, "HSE06-D3(BJ)": -126.1}, "upward_force_left_on_the_upper_layer_eV_per_A_per_cell": {"HSE06-D3(BJ)": -0.086}}}, "sliding_between_the_hollows": {"change_in_the_step_from_the_first_to_the_second_mV": {"r²SCAN+rVV10": -27.7, "rev-vdW-DF2": -31.6, "optB86b-vdW": -35.6, "LDA": -50.9, "HSE06-D3(BJ)": -15.4}, "half_the_change_in_polarisation_pC_per_m": {"r²SCAN+rVV10": 0.123, "rev-vdW-DF2": 0.14, "optB86b-vdW": 0.158, "LDA": 0.226, "HSE06-D3(BJ)": 0.068}, "methods_agree_on_that_change's_sign": "yes", "methods_agree_on_the_lower_hollow": "yes", "barrier_from_the_lower_hollow_meV_per_cell": {"r²SCAN+rVV10": 18.89, "LDA": 27.1}, "barrier_from_the_lower_hollow_meV_per_A2": {"r²SCAN+rVV10": 1.62, "LDA": 2.396}, "barrier_from_the_higher_hollow_meV_per_cell": {"r²SCAN+rVV10": 7.45, "LDA": 4.16}, "largest_shear_stress_out_of_the_lower_hollow_MPa": {"r²SCAN+rVV10": 360.0, "optB86b-vdW": 392.0, "LDA": 479.0}}, "r²SCAN+rVV10_along_the_long_diagonal": {"shift_from_the_eclipsed_stacking_A": [0.0, 1.059, 2.119, 2.649, 3.178, 3.708, 4.238, 5.297], "energy_meV_per_cell": [69.59, 43.67, 0.0, 9.35, 18.48, 16.45, 11.44, 45.21], "spacing_A": [3.725, 3.469, 3.125, 3.196, 3.268, 3.255, 3.221, 3.487], "potential's_step_mV": [-84.8, -94.6, -135.0, -128.8, -134.1, -151.3, -162.7, -106.4]}, "r²SCAN+rVV10_structure_in_the_first_hollow": {"cell_A": [[3.1784, -1.835, 0.0], [3.1784, 1.835, 0.0], [0.0, 0.0, 25.0]], "fractional_positions": {"S": "0.0000 0.0000 0.2859; 0.6667 0.6667 0.4016; 0.0000 0.0000 0.7132", "Zr": "0.3333 0.3333 0.3437", "Se": "0.0000 0.0000 0.5266", "Ga": "0.3333 0.3333 0.5745; 0.3333 0.3333 0.6719"}}, "run_times": ["r²SCAN+rVV10 relaxation in VASP, 10 runs (3 to 4 atoms): 58 to 804 s each on 8 vCPUs (AMD EPYC, Intel Xeon).", "r²SCAN+rVV10 relaxation in VASP, 10 runs (4 to 7 atoms): 461 to 3,740 s each on 16 vCPUs (AMD EPYC, Intel Xeon).", "r²SCAN+rVV10 single point and bands in VASP, 2 runs (7 atoms): 286 to 351 s each on 32 vCPUs (AMD EPYC).", "r²SCAN+rVV10 single points in VASP, 2 runs (7 atoms): 904 to 1,096 s each on 16 vCPUs (AMD EPYC).", "rev-vdW-DF2 relaxation in VASP, 13 runs (3 to 7 atoms): 40 to 376 s each on 8 vCPUs (AMD EPYC, Intel Xeon).", "rev-vdW-DF2 relaxation in VASP, 5 runs (7 atoms): 249 to 543 s each on 16 vCPUs (AMD EPYC, Intel Xeon).", "rev-vdW-DF2 single point and bands in VASP, 2 runs (7 atoms): 112 to 200 s each on 16 vCPUs (AMD EPYC, Intel Xeon).", "rev-vdW-DF2 single point and bands with spin–orbit coupling in VASP, 2 runs (7 atoms): 587 to 753 s each on 32 vCPUs (AMD EPYC).", "rev-vdW-DF2 single points in VASP, 2 runs (7 atoms): 494 to 566 s each on 8 vCPUs (AMD EPYC).", "optB86b-vdW relaxation in VASP, 13 runs (3 to 7 atoms): 43 to 376 s each on 8 vCPUs (AMD EPYC, Intel Xeon).", "optB86b-vdW relaxation in VASP, 5 runs (7 atoms): 217 to 505 s each on 16 vCPUs (AMD EPYC).", "optB86b-vdW single point and bands in VASP, 2 runs (7 atoms): 125 to 189 s each on 16 vCPUs (AMD EPYC).", "optB86b-vdW single points in VASP, 2 runs (7 atoms): 393 to 691 s each on 8 vCPUs (AMD EPYC).", "LDA relaxation in VASP, 13 runs (3 to 7 atoms): 20 to 313 s each on 8 vCPUs (AMD EPYC, Intel Xeon).", "LDA relaxation in VASP, 5 runs (7 atoms): 406 to 637 s each on 16 vCPUs (AMD EPYC).", "LDA single point and bands in VASP, 2 runs (7 atoms): 173 to 177 s each on 16 vCPUs (AMD EPYC).", "LDA single points in VASP, 2 runs (7 atoms): 421 to 436 s each on 8 vCPUs (AMD EPYC, Intel Xeon).", "HSE06-D3(BJ) single point in VASP, 4 runs (7 atoms): 1,123 to 3,033 s each on 32 vCPUs (AMD EPYC, Intel Xeon).", "r²SCAN+rVV10 single points with spin in VASP, 2 runs (7 atoms): 482 to 866 s each on 16 vCPUs (Intel Xeon).", "r²SCAN+rVV10 single points of the layers, together and alone, in VASP, 2 runs (7 atoms): 247 to 409 s each on 16 vCPUs (AMD EPYC).", "r²SCAN+rVV10 relaxation in VASP (7 atoms): 741 s on 32 vCPUs (AMD EPYC)."]}